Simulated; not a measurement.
{"formula": "Lu2Si2O7", "space_group": "C2/m", "property": "point defect", "of": {"defect": "As on Si's site"}, "method": {"name": "r²SCAN supercell at one k-point, searched from several starting structures in PBEsol, relaxed in VASP, given its energies by single points in our DFT code, corrected for its size, and set against HSE06's band edges, with VASP's changes of energy in a larger supercell of 132 atoms", "program": "VASP 6.6.1 for the supercells' structures, with our DFT code for their energies, our DFT code for the band edges and the permittivity, and pydefect 0.10.1 for the correction", "known_error": "Twenty donors' levels were 0.15 eV from measured ones on average, but the seven deeper than 0.1 eV were 0.4 off and the worst 1.4; formation energies were 0.5 eV off for Schottky and Frenkel pairs, nearly all in halides, and a like calculation of neutral oxygen vacancies was 0.8 eV off; those tests had no larger supercell. All those tests but the oxygen vacancies' had VASP's energies for the supercells, and not our DFT code's. The cells weren't relaxed again in our DFT code, which would usually change the energies only slightly. A capture's relaxation and emission peak are more sensitive to that."}, "notes": ["Charges from +1 to −3 were calculated, in a supercell of 66 atoms whose images lie 9.5 Å apart. There, at one mean-value k-point, away from Γ, VASP relaxed 24 defect structures with PBEsol, and then, with r²SCAN, the best at each charge that the defect held. A relaxation stops, often at its first step in the second functional, once it is predicted to gain under 4 meV more in the first or 8 meV in the second, and that gain is counted. One that runs out of steps may have up to 50 meV left. The size correction (after Kumagai and Oba) uses a static permittivity of 7.8 to 9.3 by axis.", "The remaining notes are on the crystal's structure and ground state.", "The gap in r²SCAN is typically 20 to 30% too narrow, by our tests."], "caution": "Some of these results are doubtful; see the notes after them.", "values": {"host_band_gap_eV": 6.54, "stable_charges": [1, -1, -3], "transition_levels": [{"charges": "+1/-1", "above_valence_band_eV": 3.87, "below_conduction_band_eV": 2.67}, {"charges": "-1/-3", "above_valence_band_eV": 6.04, "below_conduction_band_eV": 0.5}], "formation_energy_with_fermi_level_at_valence_band_top_eV": {"+1": -2.33, "0": 1.94, "-1": 5.41, "-2": 11.9, "-3": 17.48}, "formation_energy_with_fermi_level_in_mid_gap_eV": 0.94, "growth_for_these_energies": {"favours_the_defect": "most", "chemical_potentials_from_elements_at_0_K_eV": {"As": 0.0, "Si": -4.83}, "in_equilibrium_with": ["elemental As", "solid LuAsO₄ from the Materials Project", "solid Lu₂SiO₅ from the Materials Project"]}, "capture_of_a_carrier": {"charge_before": -1, "captures": "hole", "zero_phonon_line_eV": 3.47, "relaxation_energy_eV": 1.45, "mean_phonon_energy_meV": 58, "huang_rhys_factor": 25.1, "classical_barrier_to_nonradiative_capture_eV": 0.7, "emission_peak_if_radiative_eV": 2.02, "emission_width_at_300_K_eV": 0.76}}, "structure": {"cell": {"a": 6.758, "b": 8.831, "c": 4.727, "beta": 102.09}, "sites": [["Lu", "4g", 0, 0.3076, 0], ["Si", "4i", 0.22, 0, 0.4113], ["O", "2c", 0, 0, 0.5], ["O", "4i", 0.3846, 0, 0.7153], ["O", "8j", 0.2362, 0.1515, 0.2197]], "relaxed_in": "r²SCAN", "starting_structure": "a measured one from the Crystallography Open Database"}, "ground_state": {"method": "r²SCAN", "program": "our DFT code", "energy_above_hull_meV_per_atom": 0, "magnetic_order": "none"}, "notes_on_the_results": {"notes": ["Aligned by the mean electrostatic potential, HSE06's valence-band top lies 0.88 eV below r²SCAN's, and its conduction-band bottom 0.34 eV above r²SCAN's, whose gap is 5.31 eV with the supercell's settings. Unless it is said below, a deep level stays put while those edges move, so its depth changes by that edge's shift.", "The formation energies and levels are from single points in our DFT code with r²SCAN, at the same k-point, on the structures that VASP relaxed: the perfect cell's and the defect's at charges of +1, 0, −1, −2 and −3. The elements' energies are our DFT code's too, as the chemical potentials are. The structures, the spins, the orbitals that decide which states count, the changes in the larger supercell and the relaxation that follows a capture are VASP's. So are r²SCAN's own gap and band edges above, and the energy by which the perfect crystal traps a carrier, which therefore compares only roughly with the energies here.", "With r²SCAN, VASP also relaxed the states that are stable or nearly so in a larger supercell, of 132 atoms whose images lie 12.6 Å apart, and corrected them likewise. That changed their energies by +0.02 eV at +1, +0.01 eV at 0, −0.02 eV at −1, −0.05 eV at −2 and −0.04 eV at −3. The results include those changes, while the structures, the relaxation that follows a capture and any other state's energy are the first cell's. Counting from the valence-band top, the first cell alone gave (+1/−1) at 3.89 eV; (−1/−3) at 6.04 eV.", "The level (+1/−1) takes more than one electron at once (negative U), and there the charge 0 lies 0.40 eV higher. The level (−1/−3) takes more than one electron at once (negative U), and there the charge −2 lies 0.45 eV higher.", "At a charge of +1, it has 4 O at 1.68 Å, where Si had 4 O at 1.63 Å. At a charge of −1, it has 4 O at 1.79 to 2.11 Å, where Si had 4 O at 1.63 Å, and lies 0.4 Å off the site, and one O atom has moved 1.2 Å off its site. At a charge of −3, it has 2 O at 1.86 Å, where Si had 4 O at 1.63 Å (of which 2 O are now 2.32 to 3.24 Å away), and lies 0.5 Å off the site, and 2 O atoms have moved 1.3 to 1.7 Å off their sites.", "At a charge of −1 the defect can capture a hole from the valence-band top, which frees 3.47 eV. The atoms then move, by 3.5 amu^½ Å in mass-weighted distance, and give 1.45 eV to phonons, so the emission peaks at 2.02 eV. Of that relaxation, 0.39 eV is the correction for the cell's size, mostly for the ions' polarisation beyond it. The motion and its forces are only those within the cell. By the forces that set off that motion, the phonons' mean energy is 58 meV, and so the Huang–Rhys factor is 25. That makes the band 0.68 eV wide at half its height in the cold, and 0.76 eV at 300 K. The two states' parabolas cross 0.70 eV up, which is the classical barrier to capture without light. Any error in HSE06's gap passes into these energies. This capture is at the level (0/−1), 3.47 eV above the valence-band top and 3.07 eV below the conduction-band bottom. That isn't among the levels above, since the state at a charge of 0 misses being stable by 0.40 eV where it comes nearest. In that state, with one unpaired electron and 81% of the atoms' spin on one As and two O, it has 4 O at 1.73 to 1.91 Å, where Si had 4 O at 1.63 Å, and lies 0.3 Å off the site, and one O atom has moved 1.0 Å off its site. Stiff modes rule the phonons' mean energy, so the Huang–Rhys factor is a lower bound. The hole is taken from its band's edge, though by this method it first traps itself in this crystal, by 0.83 eV, which would lower the zero-phonon line by as much. In our tests in GaN, this method's emission peaks were 0.15 to 0.9 eV too low.", "O₂ is taken as no richer than at 1000 K and 1 bar, and all else is at 0 K. With the Fermi level less than 2.33 eV above the valence-band top, or less than 1.13 eV below the conduction-band bottom, its energy is below zero, so it would form until it had pushed the Fermi level back.", "The size correction reaches 1.9 eV in the first supercell, so the energy at a charge of −3 is less sure. Only the nearest neighbours are listed, so longer bonds may be left out. HSE06 often makes so wide a gap too narrow, by a few tenths of an eV or, in the widest, by over 2 eV, so levels may lie further from one edge or both than is given, and one just inside the true gap may be missed. The edges' error also passes into the formation energies of charged states, and of those with a shallow or localised carrier."]}, "run_times": {"this_property": ["Our DFT code, r²SCAN single point, 7 runs: from 6 s (11 atoms, 75 k-points) to 83 s (66 atoms, 1 k-point, spin-polarised) on 4 vCPUs (Intel Xeon), summing to 5.8 min.", "Our DFT code, HSE06 single point with band energies (11 atoms, 36 k-points, bands at 4 k-points): 41 s on 16 vCPUs (AMD EPYC).", "Our DFT code, r²SCAN single point with band energies (11 atoms, 144 k-points, bands at 4 k-points): 12 s on 4 vCPUs (AMD EPYC).", "Our DFT code, r²SCAN DFPT Γ-point phonons, permittivity and Born charges with their ground state (11 atoms, 75 k-points, further k-points of its own for the field's response): 27 s on 16 vCPUs (AMD EPYC).", "pydefect, finite-size charge corrections, 30 runs: 1 to 4 s each on 4 vCPUs, summing to 65 s.", "Its runs, timed or not, include those on the perfect crystal, and any on an element, but not those behind its hull of competing phases."]}}